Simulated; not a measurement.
{"formula": "RbCr(SeO4)2", "space_group": "P-3", "property": "magnetic ordering temperature, exchange couplings and magnons", "method": {"name": "r²SCAN fit to collinear orders' energies, with a classical Monte Carlo", "program": "The DFT code and UppASD 6.0.2", "known_error": "On insulators in our tests, it came within a quarter of the measured ordering temperature for 8 of 17, and was mostly too high."}, "notes": ["These values belong to the calculated collinear order, which may well not be the real one, and another order would have others.", "The couplings are from the energies of collinear orders, with the relaxed crystal held. 6 runs were made, in cells of up to 24 atoms. The k-meshes have 24 to 36 points.", "The model leaves out anisotropy, which can hold a collinear order against a small gain.", "The Curie–Weiss temperature is much rougher than an ordering temperature, and can have the wrong sign where couplings compete.", "A coupling's neighbours are the number of such pairs that an atom of its first site has, on average.", "With the same couplings, quantum spins S would have mean-field and Curie–Weiss temperatures (S + 1)/S times as large as these classical ones.", "For Cr, Mn, Fe and Ni, r²SCAN's couplings are about 1.2 to 2.2 times too strong (judging by Alaei et al., arXiv:2504.15764). Classical spins order too low, which partly hides that in the temperature.", "The remaining notes are on the crystal's structure and ground state.", "r²SCAN can choose the wrong magnetic order, or give one to a crystal that really has none."], "caution": "Some of these results are doubtful; see the notes after them.", "structure": {"cell": {"a": 4.957, "c": 8.599}, "sites": [["Rb", "1a", 0, 0, 0], ["Cr", "1b", 0, 0, 0.5], ["Se", "2d", "1/3", "2/3", 0.3017], ["O", "2d", "1/3", "2/3", 0.1136], ["O", "6g", 0.0336, 0.3341, 0.3627]], "relaxed_in": "r²SCAN", "starting_structure": "a calculated one, made by putting other elements into a structure from the Materials Project or the Crystallography Open Database and relaxing it with the learned potential PET-OMat"}, "values": {"neel_temperature_K": null, "mean_field_temperature_K": null, "curie_weiss_temperature_K": -3.2, "model_keeps_the_order": false, "magnon_bandwidth_meV": null, "mean_spins_with_what_they_induce_μB": {"Cr": 3.0}, "chief_couplings": [{"pair": "Cr–Cr", "distance_Å": 4.96, "neighbours": 6, "spins": "67% opposed", "J_meV": -0.14}]}, "ground_state": {"method": "r²SCAN", "program": "dft", "energy_above_hull_meV_per_atom": 0, "magnetic_order": "antiferromagnetic"}, "notes_on_the_results": {"notes": ["They are fitted to E = −Σ J e·e over pairs of unit vectors, so a positive J favours parallel spins. There are 2 couplings, out to 8.6 Å, which take in those of longer bonds. Of the couplings, 1 is too small to tell from none, and taken as none. The fit has no separate term for one bond within that reach, at 8.59 Å, so its coupling is either missing or taken in by others. The fit misses the energies by 0.00 meV per spin, where those energies span 0.56 meV per spin.", "All of one atom's couplings add up to: Cr +0.28 meV. In such a sum each counts as positive where it favours this order. In the model, parallel spins lie 0.56 meV per spin above this order, with the structure held.", "Cooled in UppASD, the model ends in a spiral or canted state, 0.07 meV per spin below this order. That gain is 33.3% of the cooled state's energy. In that state the Cr–Cr pairs at 4.96 Å that are parallel in this order have a mean cosine of −0.50, and the Cr–Cr pairs at 4.96 Å that are opposed in this order have a mean cosine of −0.50.", "In a classical Monte Carlo (UppASD) the cooled state orders at 0.50 K, against 1.6 K in mean field. Since that state isn't the collinear order that was calculated, neither of its temperatures is given as a value. In one direction its order has next to no stiffness, since its layers or chains are hardly coupled or since couplings cancel, and a lone layer or chain of such spins never quite orders. So the Monte Carlo's figure is only an estimate: the temperature at which the order spreads across the finite sample that was simulated, or across one of its layers. Whether and where the real crystal orders would depend on its anisotropy and on quantum fluctuations, which are left out.", "The remaining notes are on the crystal's structure and ground state.", "Without a U, the gap in r²SCAN of a compound with moments on an open d shell can be several times too narrow."]}, "run_times": {"this_property": ["r²SCAN single point, 4 runs (24 atoms, spin-polarised): from 7 s (24 k-points) to 13 s (36 k-points) on 16 vCPUs, summing to 43 s.", "r²SCAN single point, 2 runs (24 atoms, 36 k-points, spin-polarised): 18 to 20 s each on 4 vCPUs (Intel Xeon).", "UppASD, classical Heisenberg Monte Carlo temperature scan with the model's ground state (2 spins and 6 couplings per cell, supercells of some thousands of spins): 49 s on 16 vCPUs (AMD EPYC).", "Together these used 27 vCPU-minutes."]}}